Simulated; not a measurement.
{"material": "amorphous B₇₉H₂₁ at 2.134 g/cm³", "family": "covalent amorphous films", "design": {"base": "B", "second": "H", "second_percent": 21, "third": null, "third_percent": 0, "fourth": null, "fourth_percent": 0, "packing": 97}, "nominal_atomic_percent": {"B": 79.0, "H": 21.0}, "method": "One cell of this glass, which learned potentials quenched from the melt and DFT then relaxed. One cell's values scatter about the glass's. Springs hindered gas molecules from forming while it was hot, and where there is Si they also hinder any O from bonding to C or H. The density is an input. So fast a quench leaves far more dangling bonds than a real film has, and the composition may really crystallise or unmix. VASP then calculated the cells in r²SCAN+rVV10 at one k-point, without spin. A cell counts as relaxed if no force is over 0.15 eV/Å. A learned potential proposes how the ions follow a strain or a field, and directions in which it slides are pinned. That can leave one cell's modulus a fifth too high. The moduli are Voigt's averages, an upper bound. Neighbours are counted within 0.4 Å of the sum of their covalent radii but not across four-membered rings, and their means are over the atoms other than hydrogen. The mean bond length averages each kind of bond's median, and leaves out bonds to hydrogen. The formation energy is from the elements' crystals and molecules, whose runs had their own cutoff and k-meshes, with no correction. The electrons' responses are plain r²SCAN's. The spectrum is of independent electrons on a finer mesh, with the empty bands raised by HSE06's shift. The index is at 633 nm, from ε∞ in a finite field, with that spectrum's dispersion. A defect's absorption can pull a cell's index below √ε∞.", "check_against_measurements": {"summary": "Against measurements on deposited films, at their measured densities, this method's mean error, and its root-mean-square error in a change, were: Young's modulus 15% high and 31% (9 cases, and 4 with no value); index 31% high and 76% (10 cases, and 7 with no value); dielectric constant κ 4% low and 23% (13 cases, and 1 with no value). Over amorphous materials of all sorts, they were 1% high and 2% for 50 bond lengths, and 1% high and 13% for 53 coordination numbers. The index did no better than predicting no change. No formation energy or thermal conductivity was compared.", "properties": {"Young's modulus": {"bar": "missed, with an error in a change of 31%, against a bar of 22% and 143% for predicting no change", "least_change_taken_as_resolved": "37%"}, "dielectric constant κ": {"bar": "missed, with an error in a change of 23%, against a bar of 15% and 40% for predicting no change", "least_change_taken_as_resolved": "27%"}, "mean bond length": {"bar": "missed, with an error in a change of 2.7% among films, against a bar of 2% and 22% for predicting no change", "least_change_taken_as_resolved": "4%"}, "mean coordination number": {"bar": "missed, with an error in a change of 13% (15% among films), against a bar of 10% and 69% for predicting no change", "least_change_taken_as_resolved": "17%"}}, "failed": {"refractive index": "an error in a change of 76%, against a bar of 3.5% and 18% for predicting no change"}}, "caution": "Some of these results are doubtful; see the notes after them.", "atoms_in_the_cell": {"B": 93, "H": 25}, "density_g_per_cm3": 2.134, "youngs_modulus_gpa": 298.593, "mean_coordination": 6.312, "mean_bond_length_angstrom": 1.77, "formation_energy_ev_per_atom": 0.077, "pressure_gpa": 8.099, "bulk_modulus_gpa": 179.265, "shear_modulus_gpa": 122.135, "failures": [], "structure_from_the_learned_potential": {"cubic_cell_side_angstrom": 9.29, "positions_angstrom": {"B": [[3.535, 6.618, 9.071], [5.421, 3.492, 2.043], [7.198, 8.901, 2.035], [4.382, 3.801, 5.116], [5.861, 5.596, 7.594], [1.094, 5.845, 4.55], [4.388, 6.493, 7.571], [4.289, 7.993, 6.673], [5.725, 8.492, 5.949], [1.176, 5.712, 1.223], [3.955, 2.543, 2.277], [5.639, 2.011, 2.7], [7.284, 3.298, 8.514], [5.912, 3.861, 7.648], [8.819, 0.885, 9.179], [8.147, 7.646, 1.293], [5.622, 9.208, 1.335], [1.592, 9.194, 7.159], [7.348, 1.787, 9.22], [8.958, 4.811, 4.62], [7.279, 1.835, 5.813], [7.286, 0.103, 8.375], [4.187, 8.142, 8.421], [8.74, 3.847, 7.591], [2.373, 9.289, 8.6], [7.287, 3.331, 6.714], [3.325, 9.27, 7.197], [8.798, 5.572, 7.573], [5.694, 4.821, 4.683], [1.268, 3.899, 1.464], [8.904, 6.359, 3.764], [8.993, 6.304, 2.015], [2.578, 8.206, 5.902], [1.751, 6.543, 6.012], [5.85, 0.918, 5.844], [2.516, 3.803, 2.977], [4.144, 5.808, 1.164], [5.437, 3.268, 3.849], [2.591, 5.497, 3.588], [3.986, 6.503, 2.931], [1.188, 6.583, 2.947], [6.607, 1.404, 1.467], [7.321, 6.143, 6.752], [7.359, 6.091, 8.414], [0.893, 1.423, 6.539], [9.012, 4.751, 1.225], [8.788, 8.461, 9.158], [4.094, 4.065, 1.102], [5.86, 0.915, 9.234], [0.996, 8.0, 8.461], [7.205, 7.606, 5.967], [0.907, 2.87, 7.475], [8.886, 0.007, 4.338], [1.772, 6.483, 9.091], [6.354, 4.847, 2.922], [2.596, 7.963, 0.277], [8.2, 4.801, 6.121], [5.629, 4.875, 1.158], [7.265, 7.623, 9.084], [1.125, 3.983, 4.353], [8.979, 3.226, 2.023], [8.693, 0.875, 5.804], [6.358, 7.631, 1.283], [5.726, 8.491, 9.097], [8.212, 4.696, 9.037], [3.598, 2.801, 3.963], [5.552, 6.341, 2.077], [7.811, 0.963, 2.829], [1.082, 2.868, 2.935], [5.567, 9.277, 4.419], [2.718, 5.161, 1.921], [0.935, 1.296, 8.331], [0.965, 6.407, 7.591], [8.939, 0.007, 1.412], [8.947, 3.23, 3.815], [8.784, 2.378, 6.674], [4.015, 5.635, 4.739], [7.148, 8.889, 3.684], [3.492, 6.571, 6.076], [2.692, 5.785, 7.592], [5.543, 6.282, 3.812], [8.111, 4.744, 2.919], [8.348, 1.771, 1.349], [2.849, 4.162, 4.606], [6.474, 4.762, 6.158], [8.695, 8.433, 5.919], [6.488, 4.749, 9.019], [6.408, 1.582, 4.269], [6.293, 7.66, 4.504], [0.795, 7.826, 6.629], [8.205, 1.766, 4.313], [7.241, 0.053, 6.688], [8.064, 7.683, 4.461]], "H": [[2.602, 8.254, 1.419], [4.934, 3.225, 7.755], [2.134, 1.129, 9.154], [0.651, 9.184, 3.831], [1.733, 1.547, 5.711], [1.875, 3.708, 5.412], [4.966, 1.527, 8.763], [3.663, 1.071, 6.936], [4.353, 3.344, 6.192], [5.053, 1.523, 6.439], [3.592, 7.61, 3.007], [1.749, 3.306, 0.573], [4.505, 9.244, 3.904], [3.264, 1.866, 1.58], [0.68, 9.152, 1.966], [4.588, 9.139, 1.895], [2.834, 4.616, 7.612], [1.593, 7.686, 2.925], [4.586, 1.338, 2.616], [3.244, 1.754, 4.403], [3.718, 3.597, 0.087], [2.552, 8.676, 4.808], [1.417, 1.735, 2.965], [1.847, 3.504, 7.193], [1.035, 2.627, 8.713]]}}, "structure_relaxed_by_dft": {"cubic_cell_side_angstrom": 9.29, "positions_angstrom": {"B": [[3.586, 6.565, 9.062], [5.509, 3.353, 1.941], [7.338, 8.693, 2.223], [4.3, 3.9, 5.045], [5.868, 5.545, 7.545], [1.136, 5.809, 4.577], [4.431, 6.436, 7.544], [4.333, 7.975, 6.736], [5.699, 8.511, 5.968], [1.183, 5.783, 1.187], [3.856, 2.526, 2.195], [5.483, 2.017, 2.821], [7.313, 3.279, 8.417], [5.906, 3.815, 7.58], [8.73, 0.912, 9.167], [8.223, 7.596, 1.276], [5.744, 9.234, 1.459], [1.583, 9.22, 7.211], [7.288, 1.845, 9.188], [8.929, 4.811, 4.561], [7.201, 1.812, 5.796], [7.256, 0.112, 8.395], [4.477, 7.913, 8.426], [8.783, 3.853, 7.533], [1.999, 0.006, 8.747], [7.299, 3.314, 6.648], [3.336, 9.136, 7.651], [8.806, 5.584, 7.546], [5.67, 4.829, 4.617], [1.312, 3.909, 1.448], [8.873, 6.339, 3.728], [9.066, 6.327, 1.994], [2.614, 8.208, 6.026], [1.777, 6.538, 6.034], [5.719, 0.936, 5.898], [2.563, 3.722, 2.838], [4.205, 5.732, 1.113], [5.387, 3.325, 3.834], [2.595, 5.587, 3.486], [4.009, 6.475, 2.851], [1.188, 6.617, 2.941], [6.519, 1.714, 1.447], [7.322, 6.142, 6.692], [7.358, 6.094, 8.398], [0.862, 1.409, 6.541], [9.046, 4.747, 1.181], [8.745, 8.503, 9.18], [4.106, 3.99, 1.055], [5.837, 0.906, 0.045], [0.826, 7.996, 8.387], [7.199, 7.609, 5.941], [0.957, 2.87, 7.467], [8.979, 9.277, 4.426], [1.856, 6.598, 9.087], [6.401, 4.863, 2.891], [2.968, 8.134, 0.131], [8.215, 4.772, 6.083], [5.672, 4.784, 1.149], [7.296, 7.558, 9.125], [1.041, 3.892, 4.4], [8.982, 3.274, 1.994], [8.643, 0.873, 5.815], [6.437, 7.6, 1.331], [5.845, 8.488, 9.166], [8.252, 4.69, 8.975], [3.568, 2.803, 3.956], [5.587, 6.309, 2.035], [7.737, 0.955, 2.573], [1.073, 2.821, 2.928], [5.467, 0.002, 4.458], [2.778, 5.145, 1.859], [0.854, 1.304, 8.319], [0.948, 6.431, 7.614], [8.904, 0.069, 1.46], [8.918, 3.16, 3.759], [8.769, 2.402, 6.662], [4.015, 5.698, 4.682], [7.191, 9.189, 3.804], [3.504, 6.578, 6.076], [2.709, 5.787, 7.59], [5.579, 6.313, 3.767], [8.126, 4.758, 2.881], [8.291, 1.889, 1.3], [2.731, 4.233, 4.494], [6.464, 4.742, 6.107], [8.702, 8.414, 5.916], [6.502, 4.711, 8.981], [6.297, 1.535, 4.332], [6.263, 7.699, 4.49], [0.815, 7.844, 6.608], [8.121, 1.631, 4.261], [7.192, 0.071, 6.697], [8.057, 7.707, 4.398]], "H": [[3.105, 8.471, 1.261], [4.936, 3.147, 7.634], [1.87, 1.071, 0.093], [0.729, 9.261, 3.881], [1.694, 1.507, 5.692], [1.852, 3.601, 5.363], [4.881, 1.474, 8.94], [3.763, 0.949, 7.615], [4.163, 3.469, 6.135], [4.846, 1.532, 6.402], [3.604, 7.58, 2.847], [1.802, 3.314, 0.564], [4.4, 9.254, 3.956], [3.184, 1.77, 1.545], [0.694, 9.261, 1.932], [4.746, 9.122, 2.065], [2.802, 4.618, 7.648], [1.61, 7.719, 2.922], [4.447, 1.349, 2.615], [3.179, 1.791, 4.438], [3.738, 3.551, 0.022], [2.642, 8.79, 4.985], [1.399, 1.683, 2.939], [1.921, 3.436, 7.118], [1.071, 2.622, 8.696]]}}, "notes_on_the_results": {"known_limit": "A later test found that the cells of amorphous B₇₉H₂₁ at 2.134 g/cm³ (a packing of 97) have partly unmixed. On average, B is 98% of the atoms in a cell's richer half and 60% in the other, where a random mix would give about 85% and 73%. The means over the cells may therefore depend on their size, and needn't be a uniform film's. "}, "run_times": ["melt and quenches on learned NEPs in LAMMPS, and an anneal on PET-MAD-S 1.6, 6 runs (116 to 118 atoms): 4,624 to 6,847 s each on 4 vCPUs (AMD EPYC, Intel Xeon).", "r²SCAN+rVV10 relaxation in VASP, 6 runs (116 to 118 atoms): 269 to 852 s each on 16 vCPUs (AMD EPYC, Intel Xeon).", "r²SCAN response to a field in VASP, with no result: 1,849 s on 16 vCPUs (AMD EPYC).", "r²SCAN+rVV10 elastic constants in VASP, with no result, 2 runs: 360 to 1,024 s each on 16 vCPUs (AMD EPYC, Intel Xeon).", "HSE06 levels in VASP, 4 runs (116 to 118 atoms): 44 to 57 s each on 16 vCPUs (AMD EPYC, Intel Xeon).", "r²SCAN optical spectrum in VASP, 4 runs (116 to 118 atoms): 133 to 246 s each on 16 vCPUs (AMD EPYC).", "r²SCAN response to a field in VASP, 3 runs (116 to 118 atoms): 540 to 994 s each on 16 vCPUs (AMD EPYC).", "r²SCAN+rVV10 force constants in VASP, 3 runs (116 to 118 atoms): 345 to 720 s each on 16 vCPUs (AMD EPYC, Intel Xeon).", "r²SCAN+rVV10 elastic constants in VASP, 4 runs (116 to 118 atoms): 666 to 948 s each on 16 vCPUs (AMD EPYC)."]}